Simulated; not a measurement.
{"formula": "VMn4Al3", "space_group": "P4/mmm", "property": "orbital make-up of the electronic states", "method": {"name": "r²SCAN, with Löwdin's projections of the states", "program": "our DFT code", "known_error": "In our tests on 61 crystals, our DFT code and VASP agreed within 0.05 eV on a centre and 1 point on a share nine times in ten, but another choice of orbitals often changes a share by 10 to 60% of itself, and typically moves a centre by 0.1 eV, or by 0.3 for an early metal's d and 0.7 for a metal's p."}, "notes": ["Our DFT code projects the states on free atoms' orbitals, made orthogonal by Löwdin's method, and our own script averages over energy, so counts and shares are approximate.", "A shell's centre is the mean energy of the middle 80% of its filled states, over all its element's atoms, and its marks are the means around their 10% and 90% points. Its count includes its share of the bonds, so a formally empty shell has one too.", "Energies are from the Fermi level, and states are counted down to −12 eV, or −17 for V 3d and Al 3p. A shell may have gaps between its marks, so its centre is a mean and needn't be a level. Weight in a distant band can pull a mark far out, and the centre too.", "Densities of states are of both spins, and are converged to about 5%, except beside narrow peaks and in dips. Those at the Fermi level are averaged over about 0.1 eV, so beside a steep edge they take in its tail.", "The rest of the states lies in shells that aren't named, such as most elements' outer s, or in no orbital, as between the atoms. Most metals' empty p shells aren't projected on, so their neighbours' counts and shares take in part of that weight.", "The remaining notes are on the crystal's structure and ground state.", "r²SCAN can give a metal moments that are too large, or that the real one lacks, and can choose the wrong order.", "r²SCAN's large moments on Mn made several metals' volumes over 5% too large in our tests."], "structure": {"cell": {"a": 3.082, "c": 11.82}, "sites": [["V", "1a", 0, 0, 0], ["Mn", "2h", 0.5, 0.5, 0.12], ["Mn", "2h", 0.5, 0.5, 0.3745], ["Al", "1b", 0, 0, 0.5], ["Al", "2g", 0, 0, 0.2474]], "relaxed_in": "r²SCAN", "starting_structure": "a calculated one from the Alexandria database"}, "values": {"filled_shells": {"V 3d": {"electrons_per_atom": 3.9, "centre_eV": -2.09, "lower_mark_eV": -3.8, "upper_mark_eV": -0.8}, "Mn 3d": {"electrons_per_atom": 5.8, "centre_eV": -2.9, "lower_mark_eV": -4.5, "upper_mark_eV": -1.1}, "Al 3p": {"electrons_per_atom": 2.6, "centre_eV": -3.85, "lower_mark_eV": -7.4, "upper_mark_eV": -1.1}}, "states_at_the_fermi_level_per_eV_per_atom": 0.45, "mean_states_per_eV_per_atom_in_ranges_from_the_fermi_level": {"−1.5 to 0 eV": 0.56, "−0.3 to 0 eV": 0.4, "0 to 0.3 eV": 0.52, "0 to 1.5 eV": 0.83}, "shares_at_the_fermi_level_percent": {"Mn 3d": 58, "Al 3p": 16, "V 3d": 9, "the rest": 17}, "states_at_the_fermi_level_per_eV_per_atom_of_its_element": {"V 3d": 0.31, "Mn 3d": 0.52, "Al 3p": 0.19}}, "ground_state": {"method": "r²SCAN", "program": "our DFT code", "energy_above_hull_meV_per_atom": 50, "magnetic_order": "ferrimagnetic"}, "notes_on_the_results": {"notes": ["Within 1.5 eV of the Fermi level the density of states, per eV and atom and averaged over about 0.1 eV, is highest (1.28) at +1.15 eV. Within 1.5 eV of the Fermi level it is lowest (0.39) at −0.25 eV."]}, "run_times": {"this_property": ["Our DFT code, r²SCAN single point with density of states (8 atoms, 432 k-points, 2,646-point k-mesh for the density of states, spin-polarised): 30 s on 16 vCPUs (Intel Xeon)."]}}